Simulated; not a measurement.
{"formula": "Y2Ir12P7", "space_group": "P-3", "property": "relaxed structure and formation energy", "method": {"name": "r²SCAN", "program": "our DFT code", "known_error": "On compounds other than oxides and halides in our tests, it missed measured formation enthalpies by 0.06 eV per atom and volumes by 1.6% on average. Its competing phases and elements may have used any of our builds. Put on one zero, their energies agreed within 0.13 meV per atom in nine of ten, but about one magnetic run in fifty ended in another state."}, "notes": ["A learned potential took the relaxation's first steps, and DFT finished it. No distortion of lower symmetry was looked for, except any that an order of spins or orbitals brings, so the crystal may be unstable against one.", "The values with spin–orbit coupling rest on a further run, with no atom moved. All the others leave it out. In our tests on six compounds, our DFT code and VASP differed by 0.01 eV per atom on average in the coupling's effect on the formation energy.", "The hull is built from a list of measured and predicted phases of these elements, in the same method. Most of those were relaxed by a learned potential and then loosely by DFT, which in a few left the potential's cell as it was.", "In our tests the cohesive energies of 22 transition metals missed by 0.4 eV per atom on average, and a compound carries its elements' errors in proportion.", "The states at the Fermi level are averaged over about 0.1 eV.", "A label such as Ir1 counts that element's sites, in the structure's order.", "The formation energy is relative to hcp Y (ferromagnetic in r²SCAN, unlike the real metal; the moments lower that metal by about 40 meV per Y atom), fcc Ir and black P (measured enthalpies usually start from red P or else from white P, which lies higher).", "Our list of phases has no other structure of this formula, so none was compared."], "structure": {"cell": {"a": 9.541, "c": 3.939}, "sites": [["Y", "2d", "1/3", "2/3", 0.251], ["Ir", "6g", 0.071, 0.4552, 0.7533], ["Ir", "6g", 0.1039, 0.2616, 0.2604], ["P", "1a", 0, 0, 0], ["P", "6g", 0.1252, 0.7171, 0.7442]], "relaxed_in": "r²SCAN", "before_relaxation": {"source": "a calculated one from the Alexandria database", "space_group": "P-3", "cell": {"a": 9.608, "c": 3.963}, "sites": [["Y", "2d", "1/3", "2/3", 0.2516], ["Ir", "6g", 0.0703, 0.4547, 0.7529], ["Ir", "6g", 0.1057, 0.263, 0.2597], ["P", "1a", 0, 0, 0], ["P", "6g", 0.1251, 0.7171, 0.7455]]}}, "values": {"formation_energy_eV_per_atom": -0.74, "energy_above_hull_meV_per_atom": 29, "cohesive_energy_eV_per_atom": 6.33, "band_gap_eV": 0.0, "states_at_fermi_level_per_eV_per_atom": 0.44, "unenhanced_sommerfeld_coefficient_mJ_per_K2_per_mol_of_atoms": 1.05, "density_g_per_cm3": 14.45, "volume_Å3_per_atom": 14.79, "magnetic_order": "none", "formation_energy_with_spin_orbit_eV_per_atom": -0.707, "band_gap_with_spin_orbit_eV": 0.0, "states_at_fermi_level_with_spin_orbit_per_eV_per_atom": 0.46, "dimensions_of_bonding": 3, "is_polar": false, "nearest_neighbours_Å": {"Ir–P": 2.28, "Y–P": 2.98}, "neighbours": {"Y": "6 P (3 at 2.98 and 3 at 3.02 Å) and 12 Ir at 3.02 to 3.43 Å [YP₆ trigonal prism]", "Ir1": "4 P (2 at 2.28 to 2.29 and 2 at 2.64 to 2.65 Å, the nearest two 118° apart), 5 Ir at 2.74 to 2.95 Å and 3 Y (1 at 3.02, 1 at 3.03 and 1 at 3.43 Å) [IrP₄ tetrahedron, uneven bonds, angles 96 to 118°]", "Ir2": "4 P at 2.29 to 2.57 Å, 7 Ir at 2.80 to 2.99 Å and 1 Y at 3.36 Å", "P1": "6 Ir at 2.41 Å", "P2": "7 Ir at 2.28 to 2.65 Å and 2 Y at 2.98 and 3.02 Å"}, "shortest_distances_of_other_pairs_Å": {"Y–Y": 3.94}, "lowest_mixture_of_other_formulas": [{"formula": "Ir2P", "space_group": "Fm-3m", "share_of_atoms": 0.571, "formation_energy_eV_per_atom": -0.475, "structure_is_from": "the Materials Project"}, {"formula": "Y2Ir4P3", "space_group": "I-4m2", "share_of_atoms": 0.429, "formation_energy_eV_per_atom": -1.162, "structure_is_from": "our own calculations"}], "energy_above_that_mixture_meV_per_atom": 29}, "notes_on_the_results": {"notes": ["Through its 6 P, Y shares faces with 2 Y, edges with 12 Ir, and corners with 18 Ir. Through its 4 P, Ir1 shares edges with 3 Y and 5 Ir, and corners with 2 Y and 14 Ir (Ir–P–Ir 96 to 144°). Through its 4 P, Ir2 shares edges with 1 Y and 5 Ir, and corners with 4 Y and 13 Ir (Ir–P–Ir 74 to 180°).", "The relaxed crystal is itself among the listed phases, one from Alexandria.", "No lower state came from starting with parallel spins."]}, "run_times": {"relaxation_and_ground_state": ["The learned potential PET-MAD, first guess at the structure, which DFT may not use (21 atoms): 21 s on 4 vCPUs (AMD EPYC).", "Our DFT code, r²SCAN single point (21 atoms, 36 k-points, spin-polarised): 26 s on 4 vCPUs (AMD EPYC).", "Our DFT code, r²SCAN single point, 4 runs (21 atoms): from 7 s (144 k-points, light settings) to 22 s (375 k-points) on 16 vCPUs (AMD EPYC), summing to 57 s.", "Our DFT code, r²SCAN relaxation (21 atoms, 144 k-points, 7 steps): 21 s on 16 vCPUs (AMD EPYC).", "Our DFT code, r²SCAN single point with band energies (21 atoms, 160 k-points, bands at 128 k-points): 21 s on 16 vCPUs (AMD EPYC).", "Our DFT code, r²SCAN single point with density of states (21 atoms, 81 k-points, 648-point k-mesh for the density of states): 22 s on 16 vCPUs (AMD EPYC).", "Our DFT code, r²SCAN+SOC single point with density of states (21 atoms, 81 k-points, 648-point k-mesh for the density of states): 61 s on 16 vCPUs (AMD EPYC).", "Together these used 52 vCPU-minutes."]}}